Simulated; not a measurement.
{"formula": "Sr2SiF8", "space_group": "C2/m", "property": "relaxed structure and formation energy", "method": {"name": "r²SCAN", "program": "dft", "known_error": "On oxides and halides in our tests, it missed measured formation enthalpies by 0.07 eV per atom and volumes by 1% on average. Its competing phases and elements may have used any of our builds. Put on one zero, their energies agreed within 0.13 meV per atom in nine of ten, but about one magnetic run in fifty ended in another state."}, "notes": ["A learned potential took the relaxation's first steps, and DFT finished it. No distortion of lower symmetry was looked for, except any that an order of spins or orbitals brings, so the crystal may be unstable against one.", "The hull is built from a list of measured and predicted phases of these elements, in the same method. Most of those were relaxed by a learned potential and then loosely by DFT, which in a few left the potential's cell as it was.", "A label such as F1 counts that element's sites, in the structure's order.", "The formation energy is relative to fcc Sr (ferromagnetic in r²SCAN, unlike the real metal; the moments lower that metal by about 8 meV per Sr atom), diamond Si and F₂ molecules.", "Our list of phases has no other structure of this formula, so none was compared.", "The gap of a halide in r²SCAN is typically 25 to 35% too narrow, by our tests."], "caution": "Some of these results are doubtful; see the notes after them.", "structure": {"cell": {"a": 9.675, "b": 7.339, "c": 4.643, "beta": 109.6}, "sites": [["Sr", "4i", 0.333, 0, 0.6467], ["Si", "2a", 0, 0, 0], ["F", "4i", 0.1063, 0, 0.7849], ["F", "4i", 0.4056, 0, 0.1954], ["F", "8j", 0.1106, 0.1637, 0.2301]], "relaxed_in": "r²SCAN", "before_relaxation": {"source": "a calculated one from the Alexandria database", "space_group": "C2/m", "cell": {"a": 9.802, "b": 7.456, "c": 4.694, "beta": 109.59}, "sites": [["Sr", "4i", 0.334, 0, 0.6495], ["Si", "2a", 0, 0, 0], ["F", "4i", 0.107, 0, 0.7864], ["F", "4i", 0.4069, 0, 0.1985], ["F", "8j", 0.1107, 0.1634, 0.2313]]}}, "values": {"formation_energy_eV_per_atom": -3.89, "energy_above_hull_meV_per_atom": 37, "cohesive_energy_eV_per_atom": 5.28, "band_gap_eV": 7.59, "gap_is_direct": true, "least_direct_gap_eV": 7.59, "density_g_per_cm3": 3.8, "volume_Å3_per_atom": 14.12, "magnetic_order": "none", "dimensions_of_bonding": 3, "is_polar": false, "nearest_neighbours_Å": {"Si–F": 1.66, "Sr–F": 2.38}, "neighbours": {"Sr": "8 F at 2.38 to 2.65 Å [SrF₈ triangular dodecahedron]", "Si": "6 F (2 at 1.66 and 4 at 1.72 Å) [SiF₆ octahedron]", "F1": "1 Si at 1.66 Å and 1 Sr at 2.48 Å", "F2": "3 Sr (1 at 2.38, 1 at 2.41 and 1 at 2.42 Å)", "F3": "1 Si at 1.72 Å and 2 Sr at 2.55 and 2.65 Å"}, "shortest_distances_of_other_pairs_Å": {"Sr–Si": 3.59, "Sr–Sr": 3.75}, "lowest_mixture_of_other_formulas": [{"formula": "SrSiF6", "space_group": "R-3m", "share_of_atoms": 0.727, "formation_energy_eV_per_atom": -3.809, "structure_is_by_analogy": true}, {"formula": "SrF2", "space_group": "Fm-3m", "share_of_atoms": 0.273, "formation_energy_eV_per_atom": -4.24, "structure_is_from": "the Materials Project"}], "energy_above_that_mixture_meV_per_atom": 37}, "notes_on_the_results": {"notes": ["In a separate calculation of its elastic constants at 0 K, a strain lowered the structure's energy, so it came out mechanically unstable. These values are for it undistorted.", "Through its 8 F, Sr shares edges with 4 Sr and 1 Si, and corners with 2 Sr and 3 Si. Through its 6 F, Si shares edges with 2 Sr, and corners with 6 Sr.", "No moments survive from a start with parallel spins.", "The band gap is direct, at Γ."]}, "run_times": {"relaxation_and_ground_state": ["The learned potential PET-MAD, first guess at the structure, which DFT may not use (11 atoms): 15 s on 4 vCPUs (AMD EPYC).", "r²SCAN single point, 2 runs (11 atoms): 8 s (256 k-points) and 11 s (60 k-points, spin-polarised) on 4 vCPUs (AMD EPYC).", "r²SCAN relaxation (11 atoms, 60 k-points, 5 steps): 11 s on 4 vCPUs (AMD EPYC).", "r²SCAN single point with band energies, 2 runs (11 atoms, 60 k-points): 4 s (bands at 5 k-points) and 10 s (bands at 114 k-points) on 4 vCPUs (AMD EPYC).", "Together these used 3.9 vCPU-minutes."]}}